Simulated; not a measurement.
{"formula": "Ba2CaBi2", "space_group": "Cmc2_1", "property": "point defect", "of": {"defect": "Co on Ca's site"}, "method": {"name": "HSE06 supercell at one k-point, with the atoms held where r²SCAN+rVV10 left them after a search in PBEsol, and corrected for its size", "program": "VASP 6.6.1, with our DFT code for the band gap and the permittivities, and pydefect 0.10.1 for the correction", "known_error": "Twelve levels of V to Ni in five semiconductors, none an oxide or halide, lay 0.2 eV too near the valence band on average and up to 0.75."}, "notes": ["Charges from +3 to −3 were calculated, in a supercell of 50 atoms whose images lie 13.2 Å apart. There, at one mean-value k-point, away from Γ, VASP relaxed 39 defect structures with PBEsol, and then, with r²SCAN+rVV10, the best at each charge that the defect held. A relaxation stops, often at its first step in the second functional, once it is predicted to gain under 4 meV more in the first or 8 meV in the second, and that gain is counted. One that runs out of steps may have up to 50 meV left. The size correction (after Kumagai and Oba) uses a static permittivity of 14.4 to 15.3 by axis.", "Where Co has a partly filled d or f shell, its levels are less sure, since its structures and spins come from semilocal functionals, and a hybrid too can misplace such a shell.", "Only the nearest neighbours are listed, so longer bonds may be left out.", "The remaining notes are on the crystal's structure and ground state.", "Without spin–orbit coupling, the gap in r²SCAN+rVV10 of a compound of Pb, Bi or Po can be far wider than the real one, as it is in PbTe and Bi₂Te₃.", "With spin–orbit coupling a gap in r²SCAN+rVV10 is usually too narrow, so it needn't be nearer the real one than the gap without."], "structure": {"cell": {"a": 5.169, "b": 19.292, "c": 8.694}, "sites": [["Ba", "4a", 0, 0.0361, 0], ["Ba", "4a", 0, 0.2018, 0.3338], ["Ca", "4a", 0, 0.404, 0.1521], ["Bi", "4a", 0, 0.1762, 0.7428], ["Bi", "4a", 0, 0.438, 0.7903]], "relaxed_in": "r²SCAN+rVV10", "starting_structure": "a calculated one from the Alexandria database"}, "values": {"host_band_gap_eV": 1.36, "stable_charges": [0, -1], "transition_levels": [{"charges": "0/-1", "above_valence_band_eV": 0.88, "below_conduction_band_eV": 0.49}]}, "ground_state": {"method": "r²SCAN+rVV10", "program": "our DFT code", "energy_above_hull_meV_per_atom": 1, "magnetic_order": "none"}, "notes_on_the_results": {"notes": ["VASP then ran HSE06 on six of the defect's structures and on the perfect cell, with the atoms held. Those are the states that were stable in r²SCAN or might become so, with any other spin that lay lowest in PBEsol but that neither of the two could hold, and the hybrid hasn't tested any other charge. The valence-band top is the perfect cell's highest level, moved by r²SCAN's step from its k-point to the true top, and the gap of 1.4 eV is HSE06's by our DFT code. These values leave out spin–orbit coupling, which narrows the ground state's gap by 0.37 eV.", "As the Fermi level rises through the gap, the defect's charge goes from 0 to −1. (0/−1) lies 0.88 eV above the valence-band top and 0.49 eV below the conduction-band bottom. No positive state was found to be stable in the gap (though the crossing (+1/0) lies only 0.20 eV inside the valence band).", "Counting from the valence-band top, the study from r²SCAN+rVV10's energies, in the same gap, has (+1/0) at 0.08 eV; (0/−1) at 0.81 eV.", "At a charge of 0, with three unpaired electrons and 96% of the atoms' spin on one Co, it has 4 Bi at 2.83 to 3.05 Å, where Ca had 4 Bi at 3.11 to 3.28 Å. At a charge of −1, with two unpaired electrons and 98% of the atoms' spin on one Co, it has 4 Bi at 2.91 to 3.09 Å and 2 Ba at 3.52 Å, where Ca had 4 Bi at 3.11 to 3.28 Å.", "In HSE06 some of the charge is in a band at a charge of −3, so that state is left out."]}, "run_times": {"this_property": ["Our DFT code, r²SCAN single point, 2 runs (10 atoms): 14 s (24 k-points) and 33 s (120 k-points) on 4 vCPUs (AMD EPYC).", "Our DFT code, r²SCAN single point with band energies, 2 runs (10 atoms, 24 k-points): 16 s (bands at 8 k-points) and 36 s (bands at 49 k-points) on 4 vCPUs (AMD EPYC).", "Our DFT code, HSE06 single point with band energies (10 atoms, 48 k-points, bands at 1 k-point): 1.8 min on 32 vCPUs (AMD EPYC).", "Our DFT code, r²SCAN single point with band energies (10 atoms, 48 k-points, bands at 4 k-points): 19 s on 4 vCPUs (AMD EPYC).", "Our DFT code, r²SCAN DFPT Γ-point phonons, permittivity and Born charges with their ground state (10 atoms, 48 k-points, 324-point k-mesh for the density and further k-points of its own for the field's response): 2.6 min on 16 vCPUs (AMD EPYC).", "pydefect, finite-size charge corrections, 49 runs: 2 to 4 s each on 4 vCPUs, summing to 2.0 min.", "Its runs, timed or not, include those on the perfect crystal, and the semilocal search for the defect's structures."]}}